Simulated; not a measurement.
{"material": "amorphous SiO₂/largely crystalline HfO₂ with an oxide layer of 75% V and 25% Zr", "family": "dipole layers between amorphous silica and largely crystalline hafnia", "design": {"dopant": "Zr", "codopant": "V", "share": 75}, "added_cations_1e14_per_cm2": {"V": 5.44, "Zr": 1.81}, "method": "Learned potentials made this structure. NEP89 quenched the two films, and PET-MAD relaxed them, and then, with every mass set to 25 u, melted the middle of the stack at 5000 K, held it at 3200 K for 4.5 ps, cooled it to 1400 K in 9 ps and then to 100 K, and relaxed it. r²SCAN at 500 eV (PAW, Γ point, dipole correction) then relaxed it for up to 12 steps, towards 0.12 eV/Å. Atoms tagged 0 stayed where the potentials put them, and those tagged 2 moved as one body. The undoped stacks' and crystalline oxides' values were calculated beforehand in the DFT code, with the same PAW files. A threshold shift is the vacuum step of a blank, which is the same stack with a layer of HfO₂, less this stack's.", "check_against_measurements": "This method missed its check: for six elements, differences between mean shifts were 0.32 V off, where 0.25 was allowed and predicting no change gives 0.44. That supports a large change's direction, and not its size. The other quantities are unchecked. No measured shift was compared for V. No measured shift was compared for Zr.", "limits": "There is no silicon channel, gate metal or fixed charge, and the layer was put at the interface by hand. The potentials have no explicit long-range electrostatics. PET-MAD's energies favour large dipoles more than r²SCAN's do, so it probably exaggerates differences between layers. The slab's free faces can set its gap. The melt's height is fixed by an assumed volume for each oxide, which the added thickness mostly repeats.", "note": "This is one small glass. Its step scatters from glass to glass by 0.6 to 1.2 V, depending on the layer, so only the mean of many is a prediction. A state's shares are as the DFT code divides it among the atoms, and another division would give other shares.", "zero_of_the_shifts": "The blank only adds HfO₂ to HfO₂, which should shift nothing, yet its vacuum step lies 0.26 ± 0.05 V from that of the stack with no layer, for an unknown cause. So the zero of these shifts is unsure by about that much, and those from the blank were mostly more negative than the measured ones. This layer's mean shift is negative from the blank and positive from the stack with no layer, so the calculation doesn't show which way it moves a threshold.", "threshold_shift_of_all_cells_V": {"mean": -0.141, "standard_error": 0.065, "cells": 125, "mean_from_the_stack_with_no_layer": 0.126}, "r2SCAN": {"vacuum_step_hafnia_less_silica_eV": -1.343, "slab_gap_eV": 1.771, "highest_filled_state_shares": {"O": 0.95, "Si": 0.01, "Hf": 0.03, "V": 0.01, "Zr": 0.0}, "lowest_empty_state_shares": {"O": 0.25, "Si": 0.0, "Hf": 0.03, "V": 0.72, "Zr": 0.0}, "threshold_shift_V": 0.077, "largest_force_left_eV_per_angstrom": 0.071, "dopants": {"V": {"effective_coordination_number": 3.97, "oxygen_bond_angstrom": 1.738, "share_of_its_oxygens_on_Si": 0.27, "share_of_its_oxygens_on_Hf": 0.54}, "Zr": {"effective_coordination_number": 5.32, "oxygen_bond_angstrom": 2.078, "share_of_its_oxygens_on_Si": 0.08, "share_of_its_oxygens_on_Hf": 0.58}}, "Si_O_Si_bridges": 43, "oxygens_on_one_Si": 10, "O_O_bonds": 0}, "structure_from_the_learned_potentials": {"cell_angstrom": [10.5, 10.5, 30.0], "elements": "O O Si O O O O O O Si Si O Si Si Si O O O Si O O O Si O O O Si Si O O Si O O O Si O Si O O Si O O O O O Si O Si O Si Si O O Si Si Si O O O O O Si O O O O Si Si O O O O Hf O O Hf Hf O O Hf O O O Hf O O O O O O O O O Hf O O O Hf Hf O O Hf O Hf O O Hf O Hf O Hf O O O Hf O Hf Hf O O O O O Hf Hf O Hf Hf Hf Hf O O O O O O Hf O O O O Hf O O O V O V O V O O O O Zr O O V O O O O O Zr V O O O O V O", "tags": "011110111000001011111011111000010110111000100010011000110110111011010101211221211111222112112222112221111222212121111222221121121111112211222222111111111111111111111111111", "positions_angstrom": [[4.499, 5.243, 8.204], [1.782, 2.538, 10.046], [6.758, 3.756, 11.503], [0.106, 9.665, 15.472], [5.434, 0.228, 12.654], [5.368, 9.921, 8.034], [3.84, 7.56, 15.275], [0.613, 9.198, 9.368], [9.809, 8.82, 11.515], [0.792, 3.009, 8.854], [7.914, 2.068, 6.58], [8.447, 5.785, 8.713], [2.76, 0.124, 5.84], [0.438, 2.083, 6.07], [7.824, 7.047, 9.622], [2.792, 8.955, 5.426], [8.877, 7.652, 13.796], [8.521, 8.492, 9.218], [8.571, 8.13, 12.319], [5.942, 8.726, 14.363], [8.051, 6.961, 11.246], [0.823, 3.657, 5.685], [6.575, 10.008, 13.563], [6.027, 0.949, 10.064], [9.216, 0.502, 10.125], [7.756, 2.748, 10.757], [2.217, 1.553, 11.264], [3.788, 9.513, 8.227], [1.086, 4.467, 8.136], [6.609, 2.054, 5.575], [2.963, 7.455, 6.257], [3.895, 6.186, 10.553], [4.731, 3.863, 5.95], [3.765, 1.432, 11.052], [5.145, 5.795, 9.617], [4.02, 1.155, 5.421], [3.128, 6.857, 11.804], [1.975, 7.855, 11.263], [6.204, 7.02, 9.348], [8.201, 5.135, 7.256], [9.337, 1.757, 5.827], [6.716, 5.608, 6.687], [6.696, 3.433, 15.019], [8.079, 3.522, 7.284], [2.84, 0.066, 7.459], [6.01, 0.874, 8.449], [6.048, 4.684, 10.392], [5.057, 2.26, 6.107], [9.622, 5.495, 6.486], [1.675, 5.498, 14.161], [9.172, 2.041, 10.632], [3.342, 8.028, 7.734], [1.396, 0.926, 5.379], [5.08, 5.308, 6.675], [1.865, 9.235, 10.426], [4.937, 7.529, 14.037], [7.493, 1.018, 7.77], [1.909, 2.11, 12.782], [4.176, 7.768, 12.645], [1.676, 6.366, 6.274], [2.547, 5.696, 12.789], [5.284, 1.304, 11.48], [9.873, 3.045, 9.592], [4.261, 6.503, 5.876], [3.328, 9.499, 9.772], [7.87, 5.74, 15.532], [0.707, 5.04, 6.623], [9.625, 9.415, 10.017], [0.707, 1.94, 7.652], [1.55, 0.084, 11.288], [5.08, 1.998, 7.72], [8.363, 5.34, 18.469], [9.04, 4.633, 23.082], [8.734, 0.241, 17.197], [4.104, 9.695, 19.014], [3.789, 2.046, 24.187], [7.289, 2.047, 24.189], [3.42, 4.253, 18.984], [5.538, 5.996, 24.562], [0.259, 0.622, 16.724], [2.088, 2.263, 20.833], [2.022, 10.162, 20.89], [4.467, 0.534, 16.201], [7.302, 1.174, 20.555], [0.285, 8.77, 22.806], [9.042, 3.191, 24.611], [3.788, 8.769, 22.803], [2.608, 5.157, 15.495], [6.103, 2.306, 17.505], [3.793, 6.047, 22.603], [3.262, 6.821, 18.019], [9.016, 2.782, 17.061], [7.283, 8.768, 22.804], [9.033, 9.882, 23.089], [7.287, 6.049, 22.603], [9.034, 0.747, 24.561], [2.092, 4.803, 20.968], [0.395, 6.079, 20.507], [5.536, 9.885, 23.092], [7.293, 3.519, 22.795], [2.038, 3.188, 24.605], [0.282, 0.746, 20.435], [5.416, 4.826, 21.019], [5.371, 3.341, 18.986], [9.046, 10.111, 20.879], [0.289, 6.05, 22.602], [5.541, 4.635, 23.08], [5.538, 0.75, 24.568], [0.286, 7.292, 24.192], [9.219, 2.06, 20.367], [3.787, 7.293, 24.192], [5.547, 10.101, 21.036], [9.033, 8.437, 24.616], [0.782, 7.47, 17.079], [9.232, 3.521, 18.855], [10.262, 7.692, 19.54], [7.225, 5.71, 20.358], [0.287, 2.046, 24.186], [2.037, 5.993, 24.558], [3.791, 3.517, 22.793], [2.037, 0.747, 24.559], [0.285, 0.798, 22.602], [7.047, 10.2, 19.129], [1.585, 8.34, 18.545], [7.284, 7.293, 24.193], [5.611, 6.038, 13.953], [8.763, 9.06, 18.768], [2.037, 9.88, 23.087], [10.01, 7.832, 15.492], [3.793, 5.988, 20.197], [2.139, 7.213, 20.232], [5.38, 2.029, 20.528], [3.533, 1.822, 18.712], [0.558, 4.542, 19.129], [3.795, 0.798, 22.604], [2.037, 8.436, 24.614], [3.832, 0.643, 20.487], [7.312, 3.279, 19.688], [7.284, 0.799, 22.605], [0.289, 3.518, 22.791], [5.534, 8.44, 24.621], [2.041, 4.632, 23.08], [9.037, 5.995, 24.56], [5.54, 3.193, 24.606], [9.833, 2.2, 12.138], [3.206, 0.873, 17.119], [5.852, 5.427, 18.785], [1.956, 3.312, 19.52], [5.179, 5.636, 16.473], [6.945, 4.918, 14.358], [0.82, 6.782, 14.445], [0.651, 4.218, 13.91], [9.093, 5.034, 20.95], [5.837, 8.148, 17.796], [7.091, 6.467, 17.375], [7.527, 4.552, 12.712], [5.662, 2.75, 12.117], [0.38, 2.559, 13.484], [7.518, 9.37, 12.409], [2.09, 10.009, 17.338], [7.236, 0.515, 14.623], [7.535, 7.574, 19.629], [0.132, 10.042, 18.728], [7.493, 1.635, 16.291], [5.601, 8.858, 19.314], [5.058, 7.56, 20.338], [0.746, 2.139, 18.764], [10.352, 1.741, 14.814], [2.039, 1.79, 16.303], [3.654, 6.267, 16.417], [8.55, 7.924, 17.062]]}, "structure_after_r2SCAN": {"cell_angstrom": [10.5, 10.5, 30.0], "elements": "O O Si O O O O O O Si Si O Si Si Si O O O Si O O O Si O O O Si Si O O Si O O O Si O Si O O Si O O O O O Si O Si O Si Si O O Si Si Si O O O O O Si O O O O Si Si O O O O Hf O O Hf Hf O O Hf O O O Hf O O O O O O O O O Hf O O O Hf Hf O O Hf O Hf O O Hf O Hf O Hf O O O Hf O Hf Hf O O O O O Hf Hf O Hf Hf Hf Hf O O O O O O Hf O O O O Hf O O O V O V O V O O O O Zr O O V O O O O O Zr V O O O O V O", "tags": "011110111000001011111011111000010110111000100010011000110110111011010101211221211111222112112222112221111222212121111222221121121111112211222222111111111111111111111111111", "positions_angstrom": [[4.499, 5.243, 8.204], [1.733, 2.556, 10.072], [6.701, 3.732, 11.422], [-0.06, 9.555, 15.268], [5.277, 0.166, 12.593], [5.368, 9.921, 8.034], [3.716, 7.471, 15.149], [0.543, 9.25, 9.301], [9.694, 8.872, 11.452], [0.792, 3.009, 8.854], [7.914, 2.068, 6.58], [8.447, 5.785, 8.713], [2.76, 0.124, 5.84], [0.438, 2.083, 6.07], [7.793, 7.052, 9.554], [2.792, 8.955, 5.426], [8.712, 7.622, 13.676], [8.463, 8.503, 9.14], [8.463, 8.109, 12.198], [5.831, 8.666, 14.266], [8.044, 6.907, 11.152], [0.823, 3.657, 5.685], [6.451, 9.913, 13.417], [5.995, 0.92, 10.059], [9.131, 0.523, 10.022], [7.682, 2.798, 10.576], [2.167, 1.539, 11.255], [3.788, 9.513, 8.227], [1.086, 4.467, 8.136], [6.609, 2.054, 5.575], [2.963, 7.455, 6.257], [3.825, 6.267, 10.46], [4.731, 3.863, 5.95], [3.713, 1.482, 11.016], [5.102, 5.833, 9.598], [4.02, 1.155, 5.421], [2.991, 6.865, 11.694], [1.822, 7.837, 11.15], [6.174, 7.032, 9.296], [8.201, 5.135, 7.256], [9.337, 1.757, 5.827], [6.716, 5.608, 6.687], [6.48, 3.355, 14.847], [8.079, 3.522, 7.284], [2.84, 0.066, 7.459], [6.01, 0.874, 8.449], [5.937, 4.711, 10.412], [5.057, 2.26, 6.107], [9.622, 5.495, 6.486], [1.53, 5.441, 13.956], [9.088, 2.06, 10.516], [3.342, 8.028, 7.734], [1.396, 0.926, 5.379], [5.08, 5.308, 6.675], [1.792, 9.246, 10.359], [4.807, 7.498, 13.905], [7.493, 1.018, 7.77], [1.807, 2.068, 12.773], [3.982, 7.806, 12.567], [1.676, 6.366, 6.274], [2.43, 5.635, 12.606], [5.217, 1.273, 11.447], [9.847, 3.063, 9.53], [4.261, 6.503, 5.876], [3.281, 9.5, 9.758], [7.772, 5.612, 15.34], [0.707, 5.04, 6.623], [9.548, 9.442, 9.941], [0.707, 1.94, 7.652], [1.501, 0.074, 11.255], [5.08, 1.998, 7.72], [8.223, 5.182, 18.233], [8.852, 4.364, 22.762], [8.613, 0.201, 17.056], [3.91, 9.469, 18.721], [3.601, 1.777, 23.867], [7.101, 1.778, 23.869], [3.241, 4.051, 18.67], [5.35, 5.726, 24.242], [0.135, 0.485, 16.529], [1.877, 2.02, 20.53], [1.834, 9.913, 20.556], [4.321, 0.326, 15.892], [7.104, 0.962, 20.253], [0.097, 8.5, 22.486], [8.854, 2.922, 24.291], [3.6, 8.5, 22.483], [2.462, 5.065, 15.274], [5.895, 2.071, 17.268], [3.605, 5.778, 22.284], [3.146, 6.622, 17.822], [8.771, 2.773, 16.77], [7.095, 8.498, 22.484], [8.845, 9.612, 22.769], [7.099, 5.78, 22.284], [8.846, 0.478, 24.242], [1.907, 4.53, 20.646], [0.214, 5.857, 20.196], [5.348, 9.616, 22.772], [7.105, 3.25, 22.476], [1.85, 2.919, 24.285], [0.1, 0.556, 20.134], [5.227, 4.577, 20.7], [5.201, 3.153, 18.716], [8.861, 9.884, 20.573], [0.101, 5.78, 22.282], [5.353, 4.366, 22.76], [5.349, 0.481, 24.248], [0.098, 7.023, 23.872], [9.013, 1.832, 20.075], [3.599, 7.024, 23.872], [5.355, 9.86, 20.725], [8.845, 8.168, 24.296], [0.667, 7.32, 16.886], [9.06, 3.345, 18.596], [10.093, 7.511, 19.316], [7.054, 5.471, 20.07], [0.099, 1.776, 23.866], [1.848, 5.724, 24.238], [3.603, 3.248, 22.474], [1.849, 0.477, 24.239], [0.097, 0.529, 22.283], [6.839, 9.98, 18.835], [1.443, 8.193, 18.357], [7.095, 7.024, 23.873], [5.495, 6.027, 13.727], [8.599, 8.885, 18.55], [1.848, 9.611, 22.767], [9.884, 7.722, 15.319], [3.621, 5.778, 19.911], [1.962, 6.976, 19.997], [5.2, 1.799, 20.23], [3.311, 1.624, 18.445], [0.415, 4.345, 18.793], [3.607, 0.529, 22.285], [1.849, 8.167, 24.295], [3.643, 0.419, 20.18], [7.13, 3.116, 19.42], [7.096, 0.53, 22.286], [0.101, 3.249, 22.472], [5.346, 8.171, 24.301], [1.853, 4.363, 22.76], [8.849, 5.726, 24.24], [5.352, 2.924, 24.287], [9.712, 2.168, 12.04], [3.069, 0.682, 16.817], [5.696, 5.228, 18.495], [1.793, 3.106, 19.224], [5.058, 5.471, 16.186], [6.765, 4.843, 14.216], [0.708, 6.751, 14.21], [0.473, 4.184, 13.758], [8.933, 4.773, 20.642], [5.652, 7.965, 17.501], [6.955, 6.324, 17.151], [7.483, 4.503, 12.636], [5.674, 2.689, 12.088], [0.246, 2.508, 13.389], [7.316, 9.259, 12.217], [1.946, 9.846, 17.09], [7.213, 0.418, 14.401], [7.337, 7.362, 19.322], [-0.012, 9.832, 18.468], [7.35, 1.534, 16.07], [5.415, 8.637, 19.032], [4.897, 7.333, 20.062], [0.522, 1.936, 18.458], [10.173, 1.686, 14.694], [1.915, 1.62, 16.013], [3.537, 6.122, 16.21], [8.397, 7.803, 16.833]]}, "run_times": ["melt and quench of 2 cells with the learned potential PET-MAD, 64 runs (171 atoms): 2,370 to 6,006 s each on 4 vCPUs (AMD EPYC, Intel Xeon).", "r²SCAN relaxation, 128 runs (171 atoms): 114 to 1,258 s each on 16 vCPUs (AMD EPYC, Intel Xeon).", "HSE06 single point, 3 runs (171 atoms): 1,173 to 1,382 s each on 16 vCPUs (Intel Xeon)."]}